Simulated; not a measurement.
{"formula": "CdCrO4", "space_group": "Cmcm", "property": "lattice thermal conductivity", "of": {"temperature_K": 600}, "method": {"name": "the phonons' Boltzmann equation with three-phonon, four-phonon and isotope scattering, and wave-like tunnelling between branches, on forces from r²SCAN", "program": "The DFT code, phono3py 4.13 and FourPhonon 1.3, with our own scripts for the force constants", "known_error": "In our test of r²SCAN near 300 K on 7 crystals with such strongly damped phonons, it was typically a factor of 1.4 from the measured value, and mostly too low."}, "notes": ["The crystal is taken as perfectly ordered, and any mixing of its elements on one kind of site, as in a solid solution, would usually lower the conductivity, and greatly if their masses differ widely.", "The conductivity is a mean over directions, for the perfect lattice as it is at 0 K, whether or not that survives to this temperature.", "The force constants were fitted to the forces in 118 randomly displaced supercells, with Born charges found by perturbation theory with r²SCAN.", "The strongest bonds set the cubic forces' share, which says little of a loosely held atom.", "The carriers' medians are weighted by the heat that each mode carries, and that of the free path needn't be the product of the other two. These medians follow whichever modes still carry the heat, so more scattering can raise them.", "Branches are counted from the lowest at each wavevector.", "The phonons' mesh has 630 wavevectors, and a listed mode's share of the heat is that of all its equivalent wavevectors together. The modes nearest Γ also stand for the longer waves that the mesh misses, so their shares, and those of the lowest frequencies, depend on the mesh. The four-phonon rates are sampled at random, so the lifetime and share of a mode that is scattered mostly that way can be far off.", "Tunnelling between branches is in the conductivity, and is left out of the shares of the heat and of the medians.", "An element's sites are numbered in the order in which the structure lists them.", "Wavevectors q are in the reciprocal axes of the conventional cell. After ≡ comes the shortest equivalent one.", "The remaining notes are on the crystal's structure and ground state.", "The gap in r²SCAN is typically 20 to 30% too narrow, by our tests."], "caution": "Some of these results are doubtful; see the notes after them.", "structure": {"cell": {"a": 5.678, "b": 8.697, "c": 6.963}, "sites": [["Cd", "4a", 0, 0, 0], ["Cr", "4c", 0, 0.361, 0.25], ["O", "8f", 0, 0.2555, 0.0596], ["O", "8g", 0.2424, 0.4709, 0.25]], "relaxed_in": "r²SCAN", "starting_structure": "a calculated one from the Materials Project"}, "values": {"conductivity_W_per_m_K": 1.8, "conductivity_by_axis_W_per_m_K": {"a": 2.5, "b": 1.4, "c": 1.6}, "isotopically_pure_conductivity_W_per_m_K": 1.8, "conductivity_in_100_nm_grains_W_per_m_K": 1.6, "conductivity_by_axis_within_one_100_nm_grain_W_per_m_K": {"a": 2.1, "b": 1.1, "c": 1.4}, "frequency_below_which_heat_is_carried_in_100_nm_grains_cm-1": {"50%": 55, "90%": 203}, "percent_of_heat_by_the_lowest_three_branches_in_100_nm_grains": 66, "lattice_thermal_diffusivity_mm2_per_s": 0.71, "isochoric_heat_capacity_MJ_per_m3_K": 2.61, "heat_carriers": {"median_free_path_nm": 12, "median_speed_km_per_s": 2.3, "median_lifetime_ps": 4.3, "percent_of_heat_capacity_that_carries_half_the_heat": 0.74}, "frequency_below_which_heat_is_carried_cm-1": {"50%": 47, "90%": 178}, "percent_of_heat_by_frequency_cm-1": {"0 to 50": 52, "50 to 100": 29, "100 to 150": 7, "150 to 200": 3, "200 to 250": 2, "250 to 300": 1, "300 to 350": 0, "350 to 400": 1, "over 400": 4}, "percent_of_heat_by_branch": {"1": 24, "2": 23, "3": 25, "4": 2, "5": 7, "6": 2, "7 to 36": 16}, "modes_that_carry_the_most_heat": [{"branch": 3, "at": "q = (1/9, 1/5, 0)", "equivalent_wavevectors": 4, "frequency_cm-1": 47, "speed_km_per_s": 5.0, "lifetime_ps": 8.5, "percent_of_heat": 3.6}, {"branch": 3, "at": "q = (1/9, 0, 0)", "equivalent_wavevectors": 2, "frequency_cm-1": 38, "speed_km_per_s": 5.6, "lifetime_ps": 13, "percent_of_heat": 3.6}, {"branch": 3, "at": "q = (0, 1/5, 0)", "equivalent_wavevectors": 2, "frequency_cm-1": 30, "speed_km_per_s": 3.8, "lifetime_ps": 20, "percent_of_heat": 3.0}, {"branch": 3, "at": "q = (0, 0, 1/7)", "equivalent_wavevectors": 2, "frequency_cm-1": 30, "speed_km_per_s": 4.3, "lifetime_ps": 18, "percent_of_heat": 3.0}, {"branch": 1, "at": "q = (1/9, 0, 0)", "equivalent_wavevectors": 2, "frequency_cm-1": 14, "speed_km_per_s": 2.1, "lifetime_ps": 60, "percent_of_heat": 2.4}, {"branch": 2, "at": "q = (1/9, 0, 1/7)", "equivalent_wavevectors": 4, "frequency_cm-1": 22, "speed_km_per_s": 2.3, "lifetime_ps": 27, "percent_of_heat": 2.2}, {"branch": 3, "at": "q = (1/9, 1/5, 1/7)", "equivalent_wavevectors": 8, "frequency_cm-1": 56, "speed_km_per_s": 4.4, "lifetime_ps": 3.8, "percent_of_heat": 2.2}, {"branch": 1, "at": "q = (1/9, 1/5, 1/7)", "equivalent_wavevectors": 8, "frequency_cm-1": 27, "speed_km_per_s": 2.3, "lifetime_ps": 14, "percent_of_heat": 2.0}], "heat_capacity_weighted_anharmonic_linewidth_percent_of_frequency": 7.5, "cubic_forces_at_classical_thermal_displacements_percent_of_harmonic": 20, "four_phonon_percent_of_heat_carrying_phonons_scattering": 31, "tunnelling_percent_of_conductivity": 20}, "ground_state": {"method": "r²SCAN", "program": "dft", "energy_above_hull_meV_per_atom": 0, "magnetic_order": "none"}, "notes_on_the_results": {"notes": ["The conductivity would be 45% higher without four-phonon scattering, and unchanged in the relaxation-time approximation.", "Our own correction for the longest sound waves, which phono3py's mesh samples poorly, gives 12% of the conductivity.", "The grains' walls are taken to scatter every phonon. The conductivity in grains includes 0.38 W/(m K) of tunnelling, which was calculated again with the walls' scattering added to the modes' widths. The values by axis within one grain include tunnelling.", "Tunnelling isn't calculated again for the mean values without four-phonon scattering and with one isotope of each element, but is held at 0.38 W/(m K).", "By the fitted force constants, the lowest optical mode at Γ is 77 cm⁻¹, with 65% of its kinetic energy on Cd and 31% on O (31% on O1); and the lowest mode of the waves that double the cell, at the zone-boundary point q = (1, 0, 0) ≡ (0, 1, 0), is 43 cm⁻¹, with 77% of its kinetic energy on Cd and 16% on O (12% on O2). A mode can be low because its atoms are heavy, so these shares needn't show which atom is held most loosely.", "At 600 K its phonons are strongly damped. Heat then also shifts their frequencies, which is left out, and can change the value by a third or more.", "A separate calculation of its harmonic spectrum, by frozen waves, found no imaginary mode at its own wavevectors."]}, "run_times": {"this_property": ["Drawing of randomly displaced supercells: 2 s on 4 vCPUs (Intel Xeon).", "r²SCAN single point, 90 runs: from 12 s (36 atoms, 6 k-points) to 28 s (48 atoms, 2×2×2 k-mesh) on 4 vCPUs (AMD EPYC), summing to 32 min.", "r²SCAN single point, 32 runs (60 atoms): from 7 s (6 k-points) to 14 s (2×2×2 k-mesh) on 16 vCPUs (AMD EPYC), summing to 5.4 min.", "r²SCAN DFPT permittivity and Born charges with their ground state (12 atoms, 96 k-points, further k-points of its own for the field's response): 14 s on 16 vCPUs (AMD EPYC).", "phono3py and FourPhonon, phonon Boltzmann transport with three-phonon scattering and randomly sampled four-phonon processes, after a fit of force constants to given forces (12 atoms, 630 three-phonon q-points): 2.7 min on 16 vCPUs (AMD EPYC).", "Together these used 4.3 vCPU-hours."]}}